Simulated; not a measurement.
{"formula": "La2CuAgAs2O2", "space_group": "P-4m2", "property": "electric field gradients and quadrupole couplings", "method": {"name": "r²SCAN", "program": "dft", "known_error": "In our tests on 74 crystals, 83 quadrupole couplings of various elements lay typically 10% from the measured ones, and within 25% four times in five, though small ones can be far off."}, "notes": ["The gradients are for atoms at rest. Vzz is the tensor's principal value of largest size. A coupling is the size of eQVzz/h, for the isotope's tabulated quadrupole moment Q (Stone, IAEA, INDC(NDS)-0833, 2021). A site's number counts its element's sites in the structure's order.", "The remaining notes are on the crystal's structure and ground state.", "r²SCAN binds monovalent Cu in oxides too weakly against divalent Cu and the metal, by about 0.1 eV for each Cu atom in our test against measurement. So it makes Cu₂O unstable against CuO and Cu, though the real one is stable."], "caution": "Some of these results are doubtful; see the notes after them.", "structure": {"cell": {"a": 4.149, "c": 8.79}, "sites": [["La", "2g", 0, 0.5, 0.3646], ["Cu", "1a", 0, 0, 0], ["Ag", "1b", 0.5, 0.5, 0], ["As", "2g", 0, 0.5, 0.8331], ["O", "1c", 0.5, 0.5, 0.5], ["O", "1d", 0, 0, 0.5]], "relaxed_in": "r²SCAN", "starting_structure": "a calculated one from the Open Quantum Materials Database"}, "values": {"sites": {"La": {"Vzz_1e21_V_per_m2": 9.74, "asymmetry": 0.01, "isotope": "139La", "quadrupole_coupling_size_MHz": 48.5, "highest_NQR_line_MHz": 10.4}, "Cu": {"Vzz_1e21_V_per_m2": 0.95, "asymmetry": 0.0, "Vzz_axis": "along c", "isotope": "63Cu", "quadrupole_coupling_size_MHz": 5.07, "highest_NQR_line_MHz": 2.54}, "Ag": {"Vzz_1e21_V_per_m2": 2.23, "asymmetry": 0.0}, "As": {"Vzz_1e21_V_per_m2": 2.17, "asymmetry": 0.03, "isotope": "75As", "quadrupole_coupling_size_MHz": 16.3, "highest_NQR_line_MHz": 8.17}, "O1": {"Vzz_1e21_V_per_m2": 0.74, "asymmetry": 0.0, "isotope": "17O", "quadrupole_coupling_size_MHz": 0.459, "highest_NQR_line_MHz": 0.138}, "O2": {"Vzz_1e21_V_per_m2": 0.68, "asymmetry": 0.0, "isotope": "17O", "quadrupole_coupling_size_MHz": 0.419, "highest_NQR_line_MHz": 0.126}}}, "ground_state": {"method": "r²SCAN", "program": "dft", "energy_above_hull_meV_per_atom": 62, "magnetic_order": "none"}, "notes_on_the_results": {"notes": ["At Cu, a coarser mesh of k-points changes the gradient by 11%.", "By Löwdin's projections, Cu's d orbitals hold 9.71 electrons, and dxy + dx²−y² − (dxz + dyz)/2 − dz² is +0.01, with z along the axis of Vzz. These counts move charge from anions to cations, so they compare only between sites with like neighbours, and to about 0.03 electron. A positive imbalance makes Vzz more positive, but uneven p orbitals, which aren't counted, often outweigh it.", "At La, Ag, As, O1 and O2, a coarser mesh of k-points may change the gradient by up to a quarter, or by 0.04 × 10²¹ V/m² where it is small."]}, "run_times": {"this_property": ["r²SCAN single point with electric field gradients (8 atoms, 2,700 k-points): 39 s on 16 vCPUs (Intel Xeon).", "r²SCAN single point with electric field gradients (8 atoms, 1,210 k-points): 41 s on 4 vCPUs (AMD EPYC).", "r²SCAN single point (8 atoms, 576 k-points): 33 s on 4 vCPUs (AMD EPYC).", "Together these used 15 vCPU-minutes."]}}